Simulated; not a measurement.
{"formula": "TmPO4", "space_group": "I4_1/amd", "property": "the electronic and static permittivities, Born charges and optical vibrations at Γ", "method": {"name": "the dielectric response, starting from the crystal as relaxed in HSE06+D3", "program": "our DFT code", "run_in": "HSE06+D3", "as_run": ["Our DFT code calculated the response to a field and the vibrations at Γ by perturbation theory in HSE06+D3, for the relaxed crystal."], "by_quantity": ["birefringence: HSE06+D3, of the electrons alone, at long wavelengths; in size", "refractive index: HSE06+D3, of the electrons alone, at long wavelengths"], "in_general": "Perturbation theory gives the electronic permittivity and, except in most magnets, the Born charges. Where it can't take the ground state's functional, another stands in. Harmonic vibrations give the ions' part. Against measurements, r²SCAN's electronic permittivity was typically 5% off (HSE06's 2%), at worst 31% high or 66% low, and the top frequency 3%. Across 120 crystals, r²SCAN's static permittivity was typically 4% off below 20, and 21% above. Our DFT code gives the electrons' response and force constants. A repeat uses VASP. Our own scripts take slopes where runs give only forces or Berry phases, impose symmetry and sum rules, find the modes, and apply Gonze and Lee's formulas.", "caveats": ["Our PAW files hold the 4f electrons of Tm in the core, as those of a trivalent ion, so its 4f moments and levels are left out unless a method treats that shell by name."]}, "notes": ["Our DFT code calculated the response to a field and the vibrations at Γ by perturbation theory in HSE06+D3, for the relaxed crystal."], "structure": {"origin_choice": 2, "cell": {"a": 6.762, "c": 5.919}, "sites": [["Tm", "4a", 0, 0.75, 0.125], ["P", "4b", 0, 0.25, 0.375], ["O", "16h", 0, 0.0733, 0.2128]], "relaxed_in": "HSE06+D3", "starting_structure": "a measured one from the Crystallography Open Database"}, "values": {"electronic_permittivity": 3.03, "static_permittivity": 8.2, "refractive_index": 1.741, "birefringence": 0.089, "lowest_optical_vibration_at_Γ_in_cm⁻¹": 116, "highest_vibration_at_Γ_without_the_longitudinal_shift_in_cm⁻¹": 1101, "highest_vibration_at_Γ_with_the_longitudinal_shift_in_cm⁻¹": 1228}, "notes_on_the_results": {"notes": ["Electronic permittivity ε∞, with the ions held: 2.93 in the plane of a and b and 3.24 along c, with a mean of 3.03. Well below the gap and above the vibrations, the mean gives a refractive index of 1.741, and the birefringence is 0.089, with the higher index for a field along c.", "Born charges in e, as means over directions: Tm +3.89, P +3.72 (principal values +3.41, +3.41 and +4.34), O −1.90 (principal values −2.86, −1.78 and −1.06).", "Static permittivity, with the ions free and the cell held: 7.82 in the plane of a and b and 9.06 along c, with a mean of 8.23. Of the 5.20 that the ions add to the mean, 2.44 comes from the vibration at 208 cm⁻¹ (kinetic energy 49% O, 34% Tm and 17% P), 1.57 from that at 270 cm⁻¹ (55% O, 35% Tm and 10% P) and 0.50 from that at 1025 cm⁻¹ (59% O and 41% P). The polar vibrations' mean frequency, weighted by what each adds and taken over inverse squares, is 253 cm⁻¹.", "Optical vibrations at Γ, without the longitudinal shift, run from 116 to 1101 cm⁻¹, and number 33. The lowest one's kinetic energy is 100% O, and the highest one's 61% O and 39% P. With the field that a long polar wave brings, the highest frequency in any direction is 1228 cm⁻¹, and that vibration's kinetic energy is 53% O and 47% P."]}, "run_times": {"this_calculation": ["Our DFT code, HSE06+D3 DFPT Γ-point phonons with their ground state (12 atoms, 4×4×4 k-mesh): 9.0 min on 16 vCPUs (Intel Xeon).", "Our DFT code, HSE06 single point (12 atoms, 3×3×3 k-mesh): 30 s on 16 vCPUs (Intel Xeon).", "Our DFT code, HSE06 DFPT permittivity and Born charges with their ground state (12 atoms, 3×3×3 k-mesh, 4×4×4 k-mesh for the field's response in a reduced basis, 3×3×3 k-mesh for the exact exchange in that response): 6.0 min on 16 vCPUs (AMD EPYC).", "Together these used 4.2 vCPU-hours."]}}